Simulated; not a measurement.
{"formula": "CaMnTi2O6", "space_group": "P4_2mc", "property": "dielectric response", "method": {"name": "r²SCAN+U (U = 1.7 eV on Mn and 1.4 eV on Ti) finite displacements for the vibrations and the Born charges, by forces and Berry phases, and HSE06 perturbation theory for the electronic permittivity, at 0 K, in its magnetic order", "program": "dft", "known_error": "In our tests of this method on magnetic insulators in which HSE06 gave a value, most of them with a U, the electronic permittivity was typically 5% from the measured one (12 crystals, whose mean errors reached 10%), and the static one typically 7% (15, many measured at room temperature, whose mean errors reached 21%)."}, "notes": ["Perturbation theory here doesn't take r²SCAN with spin, so the electronic permittivity is HSE06's, on the same structure.", "The indices and the reflectance, at normal incidence, hold well below the gap and above the vibrations, and the polarisability is by Clausius and Mossotti's relation. A single permittivity is a mean over directions, and the single index and the reflectance follow from the mean electronic permittivity. The principal indices are listed lowest first, and the birefringence is their spread.", "Tensors have x along a and y in the plane of a and b, and a Born tensor is that of the atom at its site's listed position, with a row for each direction of the field. An element's sites are numbered in the structure's order.", "The listed frequencies are harmonic, at Γ and transverse, with each degenerate set given once. Stability away from Γ wasn't calculated.", "The static permittivity is for a cell that keeps its shape, so it leaves out any part from a piezoelectric strain.", "The remaining notes are on the crystal's structure and ground state.", "The measured crystal that matches it was made under high pressure, and may be only metastable at normal pressure.", "In our tests on oxides of divalent Mn or Ni, the gap in r²SCAN with a U was mostly too narrow, by up to 1.8 eV.", "r²SCAN+U can choose the wrong magnetic order, or give one to a crystal that really has none."], "values": {"static_permittivity": 77.1, "electronic_permittivity": 5.25, "ionic_permittivity": 71.8, "refractive_index": 2.29, "principal_refractive_indices": [2.272, 2.301, 2.301], "birefringence": 0.029, "reflectance_below_the_gap": 0.154, "electronic_polarisability_Å3_per_formula_unit": 15.1, "static_permittivity_tensor": [[94.5, 0, 0], [0, 94.5, 0], [0, 0, 42.3]], "electronic_permittivity_tensor": [[5.29, 0, 0], [0, 5.29, 0], [0, 0, 5.16]], "born_charges_e": [{"site": "Ca1", "mean": 2.47, "tensor": [[2.31, 0, 0], [0, 2.57, 0], [0, 0, 2.54]]}, {"site": "Ca2", "mean": 2.4, "tensor": [[2.46, 0, 0], [0, 2.18, 0], [0, 0, 2.57]]}, {"site": "Mn1", "mean": 2.43, "tensor": [[2.28, 0, 0], [0, 2.18, 0], [0, 0, 2.84]]}, {"site": "Mn2", "mean": 2.45, "tensor": [[2.57, 0, 0], [0, 2.73, 0], [0, 0, 2.05]]}, {"site": "Ti", "mean": 6.24, "tensor": [[6.71, 0.51, 0.32], [-0.49, 6.08, -0.66], [-0.51, 0.36, 5.94]]}, {"site": "O1", "mean": -3.0, "tensor": [[-1.9, 0, 0], [0, -5.17, 0], [-0.19, 0, -1.93]]}, {"site": "O2", "mean": -2.93, "tensor": [[-2.12, 0, -0.18], [0, -4.72, 0], [0.06, 0, -1.95]]}, {"site": "O3", "mean": -2.83, "tensor": [[-1.91, 0, -0.39], [0, -4.67, 0], [-0.09, 0, -1.9]]}, {"site": "O4", "mean": -3.07, "tensor": [[-1.91, 0, 0.07], [0, -5.37, 0], [-0.1, 0, -1.92]]}, {"site": "O5", "mean": -2.77, "tensor": [[-1.87, 0.16, 0.19], [0.19, -1.85, -0.18], [0.06, -0.09, -4.59]]}], "infrared_active_frequencies_cm-1": [89, 102, 109, 132, 141, 153, 160, 166, 173, 185, 192, 197, 207, 218, 232, 235, 246, 256, 261, 268, 282, 297, 312, 328, 328, 335, 343, 353, 357, 371, 378, 405, 413, 417, 436, 468, 468, 477, 494, 509, 520, 525, 528, 565, 576, 580, 717, 772], "permittivity_that_each_adds": [4.03, 3.87, 17.9, 0.22, 1.95, 0.04, 0.89, 0.04, 10.7, 16.3, 1.02, 2.39, 0.32, 0.69, 0.25, 1.01, 1.1, 0.07, 0.67, 0.18, 3.81, 0.19, 0.12, 1.31, 0.14, 0.19, 0.05, 0.73, 0.03, 0.0, 0.0, 0.04, 0.0, 0.16, 0.2, 0.05, 0.04, 0.03, 0.01, 0.02, 0.43, 0.16, 0.01, 0.36, 0.02, 0.08, 0.01, 0.01], "other_optical_frequencies_cm-1": [106, 126, 131, 141, 167, 175, 186, 188, 202, 223, 251, 263, 272, 276, 276, 301, 335, 344, 345, 347, 374, 432, 433, 442, 470, 471, 483, 487, 497, 505, 510, 518, 539, 561, 580, 757, 759, 791], "highest_polar_longitudinal_frequency_cm-1": 793}, "structure": {"cell": {"a": 7.526, "c": 7.628}, "sites": [["Ca", "2a", 0, 0, 0], ["Ca", "2b", 0.5, 0.5, 0.0525], ["Mn", "2c", 0, 0.5, 0.0225], ["Mn", "2c", 0, 0.5, 0.5809], ["Ti", "8f", 0.245, 0.2574, 0.285], ["O", "4d", 0.1943, 0, 0.7371], ["O", "4d", 0.2977, 0, 0.3314], ["O", "4e", 0.2093, 0.5, 0.2023], ["O", "4e", 0.3052, 0.5, 0.8063], ["O", "8f", 0.1975, 0.3026, 0.5208]], "relaxed_in": "r²SCAN+U (U = 1.7 eV on Mn and 1.4 eV on Ti)", "starting_structure": "a measured one from the Crystallography Open Database"}, "ground_state": {"method": "r²SCAN+U", "program": "dft", "energy_above_hull_meV_per_atom": 14, "magnetic_order": "antiferromagnetic"}, "notes_on_the_results": {"notes": ["Of the 71.8 that the ions add to the mean permittivity, 17.9 comes from the vibration at 109 cm⁻¹ (kinetic energy 48% Mn, 23% O, 15% Ti and 14% Ca), 16.3 from that at 185 cm⁻¹ (36% O, 36% Ca and 22% Ti) and 10.7 from that at 173 cm⁻¹ (39% Mn, 23% O, 22% Ti and 16% Ca). The lowest vibration that adds 0.1 or more is at 89 cm⁻¹ (46% Ca, 23% Mn, 19% O and 13% Ti), and adds 4.03. The polar vibrations' mean frequency, weighted by what each adds and taken over inverse squares, is 141 cm⁻¹.", "The lowest optical vibration's kinetic energy is 46% Ca, 23% Mn, 19% O and 13% Ti, and the highest one's 99% O.", "For comparison, the crystal was relaxed again and calculated wholly in PBEsol, with a U of 3.9 eV on Mn. Its volume there is 1.1% smaller. Its gap on the k-mesh is then 1.67 eV. That gives a mean electronic permittivity of 6.40 and a static one of 91.0, with the lowest vibration at 85 cm⁻¹. That relaxation, and any run in PBEsol with phonons or Berry phases, count in this record's times, but not in its values."]}, "run_times": {"this_property": ["r²SCAN+U finite-difference Γ-point phonons with their ground state (40 atoms, 36 k-points, spin-polarised): 29 min on 16 vCPUs (AMD EPYC).", "r²SCAN+U single point with Berry-phase polarisation, 41 runs (40 atoms, 4×4×4 k-mesh, spin-polarised): 42 to 81 s each on 16 vCPUs, summing to 44 min.", "HSE06 single point (40 atoms, 3×3×3 k-mesh, spin-polarised): 2.2 min on 16 vCPUs (AMD EPYC).", "HSE06 DFPT permittivity and Born charges with their ground state (40 atoms, 3×3×3 k-mesh, further k-points of its own for the field's response, spin-polarised): 19 min on 32 vCPUs (AMD EPYC).", "PBEsol+U single point (40 atoms, 3×3×3 k-mesh, spin-polarised): 53 s on 4 vCPUs (AMD EPYC).", "PBEsol+U single point (40 atoms, 5×5×5 k-mesh, spin-polarised): 29 s on 16 vCPUs (AMD EPYC).", "PBEsol+U relaxation (40 atoms, 3×3×3 k-mesh, spin-polarised, 6 steps): 28 s on 16 vCPUs (AMD EPYC).", "PBEsol+U single point with band energies, 2 runs (40 atoms, 5×5×5 k-mesh, spin-polarised): 44 s (bands at 8 k-points) and 61 s (bands at 36 k-points) on 16 vCPUs (AMD EPYC).", "PBEsol+U DFPT Γ-point phonons, permittivity and Born charges with their ground state (40 atoms, 36 k-points, further k-points of its own for the field's response, spin-polarised): 9.6 min on 16 vCPUs (AMD EPYC).", "Together these used 33 vCPU-hours."]}}